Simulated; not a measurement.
{"material": "P-62m Pd₂Ge(11-21) on R-3m PtCoO₂(0001)", "family": "joints between two conductors", "design": {"substrate": "PtCoO2", "film": "Pd2Ge", "fit": 1}, "method": "One abrupt interface between two stoichiometric slabs in vacuum, at 0 K, with the film strained to the substrate. Indices are on the axes of each space group's standard setting. Each crystal was relaxed beforehand in r²SCAN+rVV10 in VASP. The learned potential PET-MAD ranked its faces and endings, and with D3 chose the arrangement, and but for magnetic metals and some other magnets set the film's thinning and inner displacements and each slab's far face, which DFT holds as they are. r²SCAN+rVV10 in our DFT code (PAW, 480 eV, dipole correction) relaxed up to 6 Å on each side of the interface, and the same atoms of each slab alone, for up to three pairs of endings. The values are those of the pair with the highest work of separation less the cost of its two cuts, which is the potential's less what the bare slabs gain in DFT.", "check_against_measurements": {"summary": "The works were compared with published values for 30 pairs. The 6 pairs of solid elements, whose values rest on estimated surface energies, were 0.27 J/m² off (root mean square), but the 24 of a metal on a carbide, nitride or boride, mostly measured as liquid drops and then raised by 28% (the median by which the solid metals' calculated surface energies exceed their liquids' measured surface tensions), were 1.3 J/m² too high on average, and their differences hardly beat predicting none (1.15 against 1.26 J/m²). The work functions of 41 faces, nearly all of elements, were 0.31 eV off, and 0.11 eV too low on average. Works between other compounds, and the distance, are unchecked. About a fifth of the library was added after this comparison: most of its magnets, ordered alloys and semimetals, every crystal of over 24 atoms, and those with Pr, Nd or a noble gas.", "properties": {"work of separation": {"bar": "missed, with an error in a change of 1.18 J/m², against a bar of 0.45 and 1.44 for predicting no change", "least_change_taken_as_resolved": "1.45 J/m²"}, "contact potential": {"bar": "missed, with an error in a change of 0.41 eV, against a bar of 0.30 and 0.82 for predicting no change", "least_change_taken_as_resolved": "0.45 eV"}}}, "warnings": ["Nothing tests how far the two crystals would react in time, or whether this interface could be grown. Other faces, endings or oxygen contents can give very different values."], "substrate": {"formula": "PtCoO2", "space_group": "R-3m", "lattice_lengths_A": [2.815, 2.815, 17.819], "face": "(0001)", "cells_in_the_ending": 1, "outer_planes_before_relaxing": "Pt, O at 2.0 Å, Co at 3.0 Å", "on_the_relaxed_bare_face": "each element's outermost atom lies at a depth of 0.0 Å for Pt, 2.0 Å for O and 3.0 Å for Co", "bare_work_function_eV": 5.2}, "film": {"formula": "Pd2Ge", "space_group": "P-62m", "lattice_lengths_A": [6.668, 6.668, 3.485], "face": "(11-21)", "cells_in_the_ending": 1, "outer_planes_before_relaxing": "Pd₂Ge₂, Pd₃ at 0.7 Å, PdGe at 1.2 Å, Pd₂Ge₂ at 2.5 Å", "on_the_relaxed_bare_face": "each element's outermost atom lies at a depth of 0.0 Å for Ge and 0.1 Å for Pd", "note": "The lattice lengths are the unstrained crystal's, and the bare levels the strained film's.", "bare_work_function_eV": 4.93}, "fit": "1 cell of Pd₂Ge(11-21) on 8 of PtCoO₂(0001), with [1-213] along [41-50], in 54.9 Å² and 109 atoms; the film is strained by +1.1% and −2.5% in the plane and +1.4% along its normal", "values": {"work_of_separation_J_per_m2": 4.51, "shortest_distance_across_A": 2.41, "contact_potential_eV": -0.27}, "standard_errors": {}, "definitions": {"work_of_separation_J_per_m2": "The energy to part the interface into two relaxed slabs, with the film still strained.", "shortest_distance_across_A": "The shortest distance between an atom of the substrate and one of the film.", "contact_potential_eV": "The film's work function less the substrate's, on the bare faces that join."}, "search": ["the learned potential PET-MAD, with D3's dispersion, relaxed 32 placings of 2 pairs of endings, and has a work of separation of 4.55 J/m² for this one", "PtCoO₂ ends, before relaxing and in one cell of its face, in Pt, O at 2.0 Å, Co at 3.0 Å", "Pd₂Ge ends, before relaxing and in one cell of its face, in Pd₂Ge₂, Pd₃ at 0.7 Å, PdGe at 1.2 Å, Pd₂Ge₂ at 2.5 Å"], "other_endings": [], "bonding": "shortest distance across 2.41 Å (Ge–Pt, the film's atom first); contacts within 1.17 times their covalent radii and 0.7 Å of both atoms' shortest: Ge–Pt 14.6 per nm² at 2.41–2.80 Å, Pd–Pt 29.1 per nm² at 2.67–3.19 Å", "structure": {"cell_A": [[-1.408, 7.315, 0.0], [-7.038, -2.438, 0.0], [0.0, 0.0, 35.84]], "symbols": "O Co O Pt O Co O Pt O Co O Pt O Co O Pt O Co O Pt O Co O Pt O Co O Pt O Co O Pt O Co O Pt O Co O Pt O Co O Pt O Co O Pt O Co O Pt O Co O Pt O Co O Pt O Co O Pt Ge Pd Pd Pd Pd Pd Pd Ge Ge Ge Pd Pd Pd Pd Pd Pd Ge Ge Ge Pd Pd Pd Pd Pd Pd Ge Ge Ge Pd Pd Pd Pd Pd Pd Ge Ge Ge Pd Pd Pd Pd Pd Pd Ge Ge", "substrate_atoms": 64, "positions_from_the_learned_potential_A": [[-4.22, 0.81, 6.66], [-5.63, 1.62, 7.53], [-7.04, 2.44, 8.53], [-7.04, 2.44, 10.5], [-7.03, 2.44, 12.5], [-4.22, 0.82, 13.46], [-5.63, 1.62, 14.41], [-5.64, 1.58, 16.5], [-5.63, 3.25, 6.66], [-7.04, 4.06, 7.53], [-8.44, 4.87, 8.53], [-1.41, 7.31, 10.5], [-7.04, -2.43, 12.5], [-5.63, 3.26, 13.48], [-7.05, 4.07, 14.42], [-7.08, 4.1, 16.52], [-1.41, 0.81, 6.66], [-2.81, 1.62, 7.53], [-4.22, 2.44, 8.53], [-4.22, 2.44, 10.5], [-4.23, 2.45, 12.5], [-1.41, 0.82, 13.46], [-2.81, 1.63, 14.4], [-2.81, 1.64, 16.49], [-2.81, 3.25, 6.66], [-4.22, 4.06, 7.53], [-5.63, 4.87, 8.53], [-5.63, 4.88, 10.5], [-5.63, 4.88, 12.51], [-2.82, 3.26, 13.46], [-4.23, 4.07, 14.44], [-4.24, 4.07, 16.59], [-4.22, 5.69, 6.66], [-4.22, -0.81, 7.53], [-5.63, -0.0, 8.53], [-5.63, -0.0, 10.5], [-5.63, 0.0, 12.5], [-4.23, 5.69, 13.47], [-4.23, -0.81, 14.42], [-4.28, -0.8, 16.52], [-5.63, -1.63, 6.66], [-7.04, -0.81, 7.53], [-1.41, 2.44, 8.53], [-1.41, 2.44, 10.5], [-1.41, 2.44, 12.5], [-5.63, -1.62, 13.46], [-7.04, -0.81, 14.43], [-7.04, -0.81, 16.54], [-7.04, 0.81, 6.66], [-1.41, 4.06, 7.53], [-2.81, 4.87, 8.53], [-2.82, 4.88, 10.5], [-2.82, 4.88, 12.5], [-7.04, 0.81, 13.46], [-1.41, 4.06, 14.4], [-1.42, 4.05, 16.49], [-1.41, 5.69, 6.66], [-2.81, 6.5, 7.53], [-2.81, -0.0, 8.53], [-2.82, -0.0, 10.5], [-2.81, -0.0, 12.5], [-1.41, 5.69, 13.46], [-2.81, 6.5, 14.41], [-2.78, 6.53, 16.51], [-2.66, 3.18, 29.18], [-4.74, 4.38, 29.02], [-5.78, -1.51, 28.57], [-7.3, 1.03, 28.64], [-1.7, 0.97, 28.64], [-4.54, 1.73, 28.07], [-2.35, 5.53, 28.07], [-3.42, -0.66, 28.16], [-6.76, 3.33, 28.16], [-7.29, -0.65, 26.8], [-2.4, 3.03, 26.66], [-4.87, 4.45, 26.24], [-4.87, -0.33, 26.16], [-7.78, 4.41, 26.16], [-2.13, 0.24, 25.87], [-6.88, 1.75, 25.87], [-2.41, 5.19, 25.52], [-4.27, 1.95, 25.52], [-6.45, 5.36, 24.32], [-7.23, -0.69, 24.3], [-2.64, 3.17, 23.82], [-4.05, 5.7, 23.77], [-5.54, 3.11, 23.77], [-1.3, 6.31, 23.39], [-4.7, 0.43, 23.39], [-7.25, 1.48, 23.14], [-2.08, 0.69, 23.15], [-4.14, 4.04, 21.91], [-6.33, 5.3, 21.84], [-0.4, 1.85, 21.44], [-1.77, 4.33, 21.29], [-3.23, 1.83, 21.3], [-6.07, 2.59, 20.99], [-3.82, 6.43, 21.0], [-5.12, 0.21, 20.83], [-8.34, 4.33, 20.82], [-2.16, 2.89, 18.56], [-4.11, 4.02, 19.38], [-5.3, -1.8, 18.98], [-6.79, 0.68, 18.95], [-1.15, 0.68, 18.94], [-4.04, 1.06, 18.79], [-1.51, 5.43, 18.78], [-4.23, 6.22, 18.42], [-6.07, 3.02, 18.41]], "relaxed_positions_A": [[-4.22, 0.81, 6.66], [-5.63, 1.62, 7.53], [-7.04, 2.44, 8.53], [-7.04, 2.44, 10.5], [-7.04, 2.44, 12.5], [-4.22, 0.81, 13.46], [-5.63, 1.62, 14.42], [-5.65, 1.59, 16.52], [-5.63, 3.25, 6.66], [-7.04, 4.06, 7.53], [-8.44, 4.87, 8.53], [-1.41, 7.31, 10.5], [-7.04, -2.44, 12.5], [-5.63, 3.25, 13.48], [-7.05, 4.07, 14.43], [-7.08, 4.09, 16.54], [-1.41, 0.81, 6.66], [-2.81, 1.62, 7.53], [-4.22, 2.44, 8.53], [-4.22, 2.44, 10.5], [-4.23, 2.44, 12.5], [-1.41, 0.81, 13.47], [-2.81, 1.63, 14.42], [-2.8, 1.63, 16.51], [-2.81, 3.25, 6.66], [-4.22, 4.06, 7.53], [-5.63, 4.87, 8.53], [-5.63, 4.88, 10.5], [-5.63, 4.88, 12.51], [-2.82, 3.25, 13.47], [-4.22, 4.06, 14.45], [-4.25, 4.08, 16.62], [-4.22, 5.69, 6.66], [-4.22, -0.81, 7.53], [-5.63, -0.0, 8.53], [-5.63, -0.0, 10.5], [-5.63, -0.0, 12.5], [-4.23, 5.69, 13.48], [-4.23, -0.81, 14.43], [-4.27, -0.8, 16.54], [-5.63, -1.63, 6.66], [-7.04, -0.81, 7.53], [-1.41, 2.44, 8.53], [-1.41, 2.44, 10.5], [-1.41, 2.44, 12.5], [-5.63, -1.63, 13.47], [-7.03, -0.82, 14.45], [-7.04, -0.81, 16.56], [-7.04, 0.81, 6.66], [-1.41, 4.06, 7.53], [-2.81, 4.87, 8.53], [-2.82, 4.88, 10.5], [-2.82, 4.88, 12.5], [-7.04, 0.81, 13.47], [-1.41, 4.06, 14.42], [-1.41, 4.05, 16.51], [-1.41, 5.69, 6.66], [-2.81, 6.5, 7.53], [-2.81, -0.0, 8.53], [-2.82, -0.0, 10.5], [-2.81, -0.0, 12.5], [-1.41, 5.69, 13.46], [-2.81, 6.5, 14.42], [-2.79, 6.54, 16.52], [-2.65, 3.17, 29.22], [-4.74, 4.37, 29.07], [-5.77, -1.52, 28.62], [-7.3, 1.02, 28.69], [-1.69, 0.96, 28.69], [-4.53, 1.72, 28.12], [-2.34, 5.52, 28.12], [-3.42, -0.67, 28.2], [-6.75, 3.33, 28.21], [-7.28, -0.65, 26.85], [-2.39, 3.02, 26.71], [-4.87, 4.44, 26.29], [-4.86, -0.33, 26.2], [-7.77, 4.4, 26.21], [-2.12, 0.23, 25.92], [-6.88, 1.75, 25.92], [-2.41, 5.18, 25.57], [-4.26, 1.95, 25.57], [-6.44, 5.35, 24.36], [-7.23, -0.69, 24.34], [-2.63, 3.16, 23.87], [-4.04, 5.69, 23.82], [-5.53, 3.11, 23.82], [-1.29, 6.3, 23.44], [-4.69, 0.42, 23.44], [-7.22, 1.46, 23.16], [-2.06, 0.67, 23.16], [-4.14, 4.03, 21.95], [-6.34, 5.3, 21.89], [-0.41, 1.86, 21.45], [-1.77, 4.33, 21.33], [-3.23, 1.83, 21.33], [-6.07, 2.59, 21.01], [-3.84, 6.43, 21.02], [-5.11, 0.2, 20.84], [-8.33, 4.33, 20.83], [-2.15, 2.87, 18.58], [-4.09, 4.0, 19.45], [-5.29, -1.81, 19.03], [-6.79, 0.7, 18.97], [-1.17, 0.67, 18.96], [-4.05, 1.08, 18.8], [-1.54, 5.42, 18.79], [-4.24, 6.19, 18.45], [-6.06, 3.03, 18.45]], "largest_force_eV_per_A": 0.012}, "run_times": ["structure search with the learned potential PET-MAD and D3 (109 atoms): 159 s on 16 vCPUs (Intel Xeon).", "r²SCAN+rVV10 relaxation of a slab in our DFT code, 3 runs (45 to 109 atoms): 28 to 342 s each on 16 vCPUs (AMD EPYC, Intel Xeon).", "r²SCAN+rVV10 single point of a slab in our DFT code, 3 runs (45 to 109 atoms): 50 to 312 s each on 16 vCPUs (AMD EPYC, Intel Xeon)."]}